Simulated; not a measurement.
{"step": "Mo(HCl)(NH2)* → Mo(NH2)* + HCl*", "face": "β-Mo₂N(001)", "about": "Part of a network of reactions for the thermal atomic layer deposition of Mo2N on itself. In rev-vdW-DF2 it had the lowest surface energy of 12 endings with the film's own formula, of 8 low-index faces that aren't polar, each in its smallest cell. In rev-vdW-DF2's tests of this slab with Cl, CO and an adatom, a finer k-mesh than the energies' moved an energy of adsorption by up to 0.03 eV (1.3%), a wider cell (where the site was the same) by 0.01 eV (0.4%), and more held layers by 0.01 eV (0.6%), where the percentages are of those energies' mean size. In rev-vdW-DF2 3.5% of the bulk crystal's phonon modes are imaginary, down to 125i cm⁻¹, so it may distort, though this slab didn't. By that functional's static energies this ending would take up more N wherever the film is stable, so a lone fragment here binds to a face that would probably be partly covered. Vibrations are taken on a rigid slab, so by the reduced mass the stretch of a bond to one of its N, other than H's, can be a quarter or more too low. The film is taken to be this form of the crystal, though it may grow in another, or be amorphous.", "method": "Plane-wave PAW DFT in our DFT code. rev-vdW-DF2 made the structures and vibrations, from starts that learned potentials proposed, and r²SCAN+rVV10, optB88-vdW and RPBE are single points on those structures. optB88-vdW is close kin to rev-vdW-DF2, so their agreement shows little, and RPBE has no dispersion, so it binds large fragments too weakly. A star marks what is adsorbed. Each fragment is alone in its cell on a clean face, where a film that grows is crowded and rough. Energies are electronic, with no zero-point energy unless they say so. The slab is Mo72N36, with its lowest 72 atoms held, in a cell of 1.08 nm² by 27.5 Å, with a dipole correction. Its k-mesh is 2×2 shifted for structures and 3×3 shifted for energies, which are extrapolated from a Gaussian smearing of 0.2 eV. Each energy had a search for lower electronic states. rev-vdW-DF2's also tested for a magnet, and the other methods have spin only where it found one. Wavenumbers are with the slab held still, so by the reduced mass the stretch of a bond to one of its atoms is too low, by up to about half where that atom is much the lighter. Reactants and products are each at their lowest found, and apart, from runs that aren't among those timed here. Atoms count as bonded within 1.22 times the sum of their covalent radii plus 0.1 Å, and hollows of different stacking aren't told apart.", "search": "The learned potential PET-MAD began 18 scans and 40 guesses with the bonds half made, and refined the lowest, which it also tried at 24 other places. Another learned potential climbed from 32 copies of the lowest tops. DFT tried 2 of the lowest paths, and a lower one may exist. Moves between sites and conformers are taken to be faster than the step. One calculator jumped between all these structures, which is the likely cause of any warning on its trajectory's energy.", "known_errors": ["Against 15 barriers of small molecules on Ru, Rh, Ir and NiAl, derived from measurements (three are those of functionals that match molecular beams, one of them RPBE), the mean absolute error was 0.41 eV (46% of the mean size) in rev-vdW-DF2, 0.50 (55%) in r²SCAN+rVV10, 0.35 (39%) in optB88-vdW and 0.16 (18%) in RPBE. On average rev-vdW-DF2 put the 7 from the gas 0.56 eV (77%) too low, the 5 splittings on the surface 0.29 eV (31%) too low and the 3 recombinations 0.28 eV (22%) too high. In rev-vdW-DF2, 29 differences between them of over 0.2 eV (0.87 on average) were 58% off, and 86% had the right sign. So rev-vdW-DF2 missed our pass mark (0.2 eV and 25%, with differences under 50% off and 85% right in sign). RPBE met it. Trends between faces are barely tested. No measured case had a halogen, a precursor or a large ligand, or was on Mo or a silicide.", "In all 26 whole reactions that were checked against tabulated enthalpies (of metal halides, carbonyls and RuO₄), all four methods put the way from the gaseous precursor to the film too far uphill, by a mean 1.6 to 1.9 eV a molecule (47% to 57% of the mean size). Their spread doesn't show this error, and how it's shared among the steps is unknown.", "A random 162 steps were searched again on PET-MAD alone, about three times as hard and from another seed. In rev-vdW-DF2 its top was over 0.1 eV lower (about 14% of a typical barrier) in 24, and that much higher in 11. Only 10 of the lower ones were converged saddles that lead to the products, and those were at most 0.5 eV lower.", "As a test of the program alone, VASP made r²SCAN+rVV10 single points on the same structures for 1099 steps of smaller fragments without spin. Its barriers differed from our DFT code's by a mean 0.004 eV (0.6% of their mean size), and by at most 0.03."], "outcome": "On the lowest proposed path DFT couldn't converge this step's saddle, so the barrier is only an estimate, which may be too high or too low. The top is no stationary point: DFT relaxed it with its reacting coordinates held where PET-MAD's path was highest, and with springs on any other bond within the adsorbate that was about to part. ", "reaction_energy_eV": {"rev-vdW-DF2": 0.06, "r²SCAN+rVV10": -0.02, "optB88-vdW": 0.03, "RPBE": 0.21, "range": "0.23 eV, of values near zero (0.08 eV without RPBE)", "signs": "too near zero to tell"}, "in_rev-vdW-DF2": {"apart": {"Mo(HCl)(NH2)*": "Mo to 5 Mo; N to 1 Mo", "Mo(NH2)*": "Mo to 5 Mo and 1 N; N to 1 Mo", "HCl*": "Cl to 1 Mo"}, "at_the_top": {"bonds_to_the_slab_Å": {"Mo1–Mo(s)": [2.39, 2.54, 2.82, 2.82], "N4–Mo(s)": [2.17]}, "own_bonds_Å": {"Cl2–H3": 1.3, "Mo1–N4": 2.1, "N4–H5": 1.03, "N4–H6": 1.02}, "bader_charge_e": -0.14, "bader_charges_e": {"Mo1": 0.37, "Cl2": -0.3, "H3": 0.26, "N4": -1.18, "H5": 0.34, "H6": 0.36}, "work_function_eV": {"clean": 4.15, "with_it": 3.35}, "d_band_centre_of_the_bonded_atoms_when_clean_eV": -0.3, "largest_move_of_a_slab_atom_Å": 0.11, "wavenumbers_cm-1": "52i 25 29 86 121 127 172 197 226 361 478 584 682 696 1469 2753 3310 3405", "structure_Å": "Mo1 0.00 0.00 1.36; Cl2 -1.14 -2.44 3.57; H3 -0.42 -2.77 4.60; N4 1.09 1.71 1.91; H5 1.93 1.47 2.44; H6 0.69 2.58 2.28; Mo(s) 1.41 1.84 -0.24; Mo(s) -1.60 -1.10 -0.28; Mo(s) 1.44 -1.10 -0.21; Mo(s) -1.49 1.78 -0.25"}}, "notes": ["Past the top further bonds part, to give Mo(NH2)* + Cl* + H*, so the path doesn't end at the equation's products, and any backward rate follows only from detailed balance.", "In RPBE the top lies below the reactants or the products, so the barrier is only the rise to the higher of those."], "run_times": ["a search for a fragment's poses with the learned potential PET-MAD (114 atoms): 751 s on 16 vCPUs (Intel Xeon).", "a search for a step's saddles with the learned potential PET-MAD (114 atoms): 1,610 s on 16 vCPUs (Intel Xeon).", "rev-vdW-DF2 search for a saddle and its ends in our DFT code, with the learned potential PET-MAD choosing the steps, 2 runs (114 atoms): 952 to 9,182 s each on 16 vCPUs (Intel Xeon).", "rev-vdW-DF2 relaxation of a slab in our DFT code (108 atoms): 56 s on 16 vCPUs (AMD EPYC).", "rev-vdW-DF2 single point on a slab in our DFT code, with a search for lower electronic states, 3 runs (108 to 114 atoms): 31 to 1,487 s each on 16 vCPUs (AMD EPYC, Intel Xeon).", "r²SCAN+rVV10 single point on a slab in our DFT code, with a search for lower electronic states, 2 runs (108 to 114 atoms): 227 to 326 s each on 16 vCPUs (AMD EPYC).", "optB88-vdW single point on a slab in our DFT code, with a search for lower electronic states, 2 runs (108 to 114 atoms): 60 to 95 s each on 16 vCPUs (AMD EPYC, Intel Xeon).", "RPBE single point on a slab in our DFT code, with a search for lower electronic states, 2 runs (108 to 114 atoms): 78 to 122 s each on 16 vCPUs (AMD EPYC, Intel Xeon).", "searches for saddles and their ends with a learned potential, and not DFT (114 atoms): 34 s on one shared H100.", "rev-vdW-DF2 force constants of an adsorbate by finite differences in our DFT code (114 atoms): 742 s on 16 vCPUs (AMD EPYC)."]}